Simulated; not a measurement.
{"formula": "La2FeCuC", "space_group": "P4/mmm", "property": "magnetocrystalline anisotropy and orbital moments", "method": {"name": "r²SCAN with spin–orbit coupling, in the projected form, by second variation, summed by tetrahedra", "program": "dft", "known_error": "On 20 ferromagnetic metals in our tests, given their measured structures and orders, it had the measured easy direction for 16 and the anisotropy constant within a factor of two for 10, but another order can reverse its sign. r²SCAN has no unique form for spins that can tilt. On 60 random magnets with small cells, in the DFT code but with smearing, older PAW data and coarser k-meshes, the spin–orbit part in its multicollinear form, which we trust less, differed from the projected form's by a median of 21%, and had the other sign for 6. In the projected form, second variation came within 10% of self-consistent runs for 56 of the 58 of those that had both."}, "notes": ["In the calculated order, spins are opposed in all of the Fe–Fe pairs at 3.74 Å and in none at 5.31 Å. The real crystal's pattern can be another.", "The anisotropy is for 0 K, and includes the dipolar energy. We haven't tested the orbital moments against measurements.", "The remaining notes are on the crystal's structure and ground state.", "r²SCAN puts the magnetic metals Cr, Fe and Co too low in energy beside many of their compounds, so one that has been made can seem unstable, most of all where that element is among its competing phases.", "r²SCAN can give a metal moments that are too large, or that the real one lacks, and can choose the wrong order."], "structure": {"cell": {"a": 5.313, "c": 3.735}, "sites": [["La", "2e", 0, 0.5, 0.5], ["Fe", "1a", 0, 0, 0], ["Cu", "1c", 0.5, 0.5, 0], ["C", "1b", 0, 0, 0.5]], "relaxed_in": "r²SCAN", "starting_structure": "a calculated one from the Alexandria database"}, "values": {"anisotropy_constant_MJ_per_m3": -0.25, "anisotropy_energy_meV_per_magnetic_atom": -0.17, "easy_plane_at_right_angles_to": "c", "direction_is_clear_of_the_k_point_error": true, "orbital_moments_μB": {"spins along c": {"Fe": 0.055}, "spins along a": {"Fe": 0.036}}}, "ground_state": {"method": "r²SCAN", "program": "dft", "energy_above_hull_meV_per_atom": 69, "magnetic_order": "antiferromagnetic"}, "notes_on_the_results": {"notes": ["Spin–orbit coupling is added to the collinear state by second variation. In r²SCAN the spin moments within atomic spheres are Fe ±2.02, Cu ±0.06 μB.", "The spins lie in the plane at right angles to c. Along c they cost 0.168 meV per magnetic atom more, so K = −0.255 MJ/m³, to within about 0.014 from the k-points and how they are summed.", "In meV per magnetic atom, the energy along a less that along c is made of −0.176 from spin–orbit coupling in second variation with smearing, +0.018 from removing the smearing and −0.010 from the dipolar fields between the atoms (without a sample's shape). Half the change in each element's spin–orbit energy is La −0.122, Fe −0.033, Cu −0.014, C +0.000. That splits what two elements cause together equally between them, and would add up to the first part if second order were exact.", "Orbital moments are means over a site's atoms, projected on orthogonalised (Löwdin) atomic orbitals, in second variation, and positive where parallel to the atom's spin.", "The dipolar part is summed over the spin density of the run without spin–orbit coupling. It leaves out each atom's field on itself, taking an atom to be all the points that lie nearest to it. With touching spheres as the atoms, it would be −0.017 meV per magnetic atom, in place of −0.010.", "In its projected form, r²SCAN sees the spin density only along the direction that is being tested, so a tilt of the spins away from that direction has no exchange field.", "The finest k-mesh has 1,960 points. The directions' energies are summed on it by tetrahedra, which have no smearing but converge more slowly with the k-mesh. The density, the spin and orbital moments and the elements' shares have a Gaussian smearing of 0.1 eV. The PAW data and the cutoff, of 561 eV, are the defaults of the DFT code."]}, "run_times": {"this_property": ["r²SCAN single point (10 atoms, 245 k-points, spin-polarised): 37 s on 4 vCPUs (Intel Xeon).", "NumPy and SciPy, dipolar sum over the spin density: 6 s on 4 vCPUs (Intel Xeon).", "r²SCAN single point with force-theorem magnetic anisotropy, continued from the converged state (10 atoms, 245 k-points, 1,960-point k-mesh for the non-self-consistent bands, spin-polarised): 8.1 min on 4 vCPUs (Intel Xeon).", "Together these used 35 vCPU-minutes."]}}